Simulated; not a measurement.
{"formula": "Hf2N", "space_group": "P4_2/mnm", "property": "orbital make-up of the electronic states", "method": {"name": "r²SCAN, with Löwdin's projections of the states", "program": "our DFT code", "known_error": "In our tests on 61 crystals, our DFT code and VASP agreed within 0.05 eV on a centre and 1 point on a share nine times in ten, but another choice of orbitals often changes a share by 10 to 60% of itself, and typically moves a centre by 0.1 eV, or by 0.3 for an early metal's d and 0.7 for a metal's p."}, "notes": ["Our DFT code projects the states on free atoms' orbitals, made orthogonal by Löwdin's method, and our own script averages over energy, so counts and shares are approximate.", "A shell's centre is the mean energy of the middle 80% of its filled states, over all its element's atoms, and its marks are the means around their 10% and 90% points. Its count includes its share of the bonds, so a formally empty shell has one too.", "What a shell has below the lowest energy that is counted, as in the 2s bands of N, O and F, is left out, so its count can be short.", "Energies are from the Fermi level, and states are counted down to −12 eV. A shell may have gaps between its marks, so its centre is a mean and needn't be a level. Weight in a distant band can pull a mark far out, and the centre too.", "Densities of states are of both spins, and are converged to about 5%, except beside narrow peaks and in dips. Those at the Fermi level are averaged over about 0.1 eV, so beside a steep edge they take in its tail.", "The rest of the states lies in shells that aren't named, such as most elements' outer s, or in no orbital, as between the atoms. Most metals' empty p shells aren't projected on, so their neighbours' counts and shares take in part of that weight.", "These states are calculated without spin–orbit coupling, which would split Hf 5d."], "caution": "The crystal's structure or ground state is in some doubt; see the notes after the results.", "values": {"filled_shells": {"Hf 5d": {"electrons_per_atom": 2.8, "centre_eV": -2.41, "lower_mark_eV": -6.1, "upper_mark_eV": -0.5}, "N 2p": {"electrons_per_atom": 4.1, "centre_eV": -5.35, "lower_mark_eV": -6.7, "upper_mark_eV": -3.7}}, "states_at_the_fermi_level_per_eV_per_atom": 0.4, "mean_states_per_eV_per_atom_in_ranges_from_the_fermi_level": {"−1.5 to 0 eV": 0.65, "−0.3 to 0 eV": 0.39, "0 to 0.3 eV": 0.36, "0 to 1.5 eV": 0.43}, "shares_at_the_fermi_level_percent": {"Hf 5d": 83, "N 2p": 8, "the rest": 8}, "states_at_the_fermi_level_per_eV_per_atom_of_its_element": {"Hf 5d": 0.5, "N 2p": 0.1}}, "structure": {"cell": {"a": 5.325, "c": 3.25}, "sites": [["Hf", "4f", 0.2953, 0.2953, 0], ["N", "2a", 0, 0, 0]], "relaxed_in": "r²SCAN", "starting_structure": "a calculated one from the Materials Project"}, "ground_state": {"method": "r²SCAN", "program": "our DFT code", "energy_above_hull_meV_per_atom": 13, "magnetic_order": "none"}, "notes_on_the_results": {"notes": ["Within 1.5 eV of the Fermi level the density of states, per eV and atom and averaged over about 0.1 eV, is highest (1.18) at −1.35 eV. It stays above half of that from −1.53 to −0.83 eV, which reaches beyond those 1.5 eV. Within 1.5 eV of the Fermi level it is lowest (0.28) at +0.35 eV.", "The remaining notes are on the crystal's structure and ground state.", "Another structure of this formula, one from OQMD in space group Pnnm, lies 7 meV per atom below the crystal."]}, "run_times": {"this_property": ["Our DFT code, r²SCAN single point with density of states (6 atoms, 539 k-points, 3,380-point k-mesh for the density of states): 36 s on 4 vCPUs (AMD EPYC)."]}}